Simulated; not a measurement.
{"formula": "Zr3Au", "space_group": "Pm-3n", "property": "relaxed structure and ground state", "method": {"name": "PBEsol", "program": "dft", "in_general": "The crystal is relaxed with density functional theory in a plane-wave PAW code, using PBEsol, a GGA functional, with spin. DFT starts from a learned potential's guess (PET-MAD or PET-OMat) where that lies near the starting structure, and from the starting structure too where the guess goes far. A few collinear magnetic orders are tried wherever a moment survives, and the relaxation keeps the starting symmetry unless such an order lowers it. All this is at 0 K, for perfectly ordered crystals, without zero-point energy, spin–orbit coupling, a Hubbard U or long-range dispersion forces."}, "structure": {"cell": {"a": 5.448}, "sites": [["Zr", "6c", 0.25, 0, 0.5], ["Au", "2a", 0, 0, 0]], "relaxed_in": "PBEsol", "starting_structure": "a measured one from the Crystallography Open Database", "before_relaxation": {"space_group": "Pm-3n", "cell": {"a": 5.486}, "sites": [["Zr", "6c", 0.25, 0, 0.5], ["Au", "2a", 0, 0, 0]]}}, "values": {"volume_Å3_per_atom": 20.21, "density_g_per_cm3": 9.67, "formation_energy_eV_per_atom": -0.399, "band_gap_eV": 0.0, "magnetic_order": "none"}, "measured": ["Measured at an unlisted temperature: a = 5.486 Å (Zeitschrift für Metallkunde 53, 433, 1962; COD 1510331). The relaxed volume is 2.1% smaller."], "notes_on_the_results": {"notes": ["Relaxed Zr₃Au: space group Pm-3n, 8 atoms in the primitive cell, 20.21 Å³ per atom, 9.67 g/cm³", "Neighbours: Zr has 10 Zr (2 at 2.72 and 8 at 3.34 Å) and 4 Au at 3.05 Å. Au has 12 Zr at 3.05 Å [icosahedron].", "Formation energy: −0.399 eV per atom, from hcp Zr (space group P6_3/mmc) and fcc Au (space group Fm-3m).", "Magnetism: no moments. No lower state came from starting with parallel or opposed spins.", "Band gap (PBEsol): none, so it is a metal. The density of states at the Fermi level, averaged over about 0.1 eV, is 1.05 per eV per atom."]}, "run_times": {"this_calculation": ["PBEsol single point, 16 runs: from 5 s (8 atoms, 256 k-points, spin-polarised, light settings) to 76 s (16 atoms, 128 k-points, spin-polarised, light settings) on 4 vCPUs, summing to 4.8 min.", "PBEsol relaxation (8 atoms, 256 k-points, 5 steps): 11 s on 4 vCPUs (Intel Xeon).", "PBEsol single point with band energies (8 atoms, 7×7×7 k-mesh, bands at 68 k-points): 18 s on 4 vCPUs (Intel Xeon).", "Together these used 21 vCPU-minutes."]}}